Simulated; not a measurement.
{"property": "core-level binding energies and their shifts (XPS)", "surface": "bare Cu(111)", "species": "benzaldehyde (benzaldehyde), adsorbed whole. Its O is bonded to 1 Cu of the surface; 3 of its C are each bonded to 1 Cu of the surface.", "structure_from": "r²SCAN+rVV10 in our DFT code relaxed it, after a search with a learned potential. It's the lowest structure found in which the adsorbate stays whole, and its reactions, which may lead lower, weren't searched for. In that functional it lies at -1.08 eV from the clean slab and the free adsorbate.", "series": ["Core levels after adsorption of aldehydes and ketones on bare Cu(111), changing the groups on the carbonyl", "Core levels after adsorption of substituted benzenes on bare Cu(111), changing the substituent", "Core levels after adsorption of benzaldehyde on the close-packed faces of bare metals, changing the metal", "Core levels after adsorption of benzaldehyde on the metals, nitrides and oxides that meet in selective deposition, changing the surface"], "slab": "The slab was cut from the bulk crystal, with 4 atomic layers. The lowest 2 are held at the bulk's places. Here its cell has 64 Cu, O, 7 C and 6 H in all, on 0.88 nm², which makes 1.14 of the added species per nm².", "definition": "A binding energy is the energy that takes one electron out of that atom's core shell, with the other electrons relaxed and the nuclei held, as in the main line of an X-ray photoelectron spectrum (XPS). It counts from the Fermi level. For a shift from a gas, the clean face's work function is added. A shift is this line less the other, so that a positive one is a higher binding energy. Its initial-state part is the change in the depth of the shell's Kohn–Sham level without a hole, and its final-state part is the rest, which is negative where the hole is better screened. Satellites, multiplets and vibrations are left out.", "method": "Plane-wave PAW DFT in VASP 6.6.1, in r²SCAN, RPBE and PBEsol, all on that one structure, with a cutoff of 450 eV, real-space projectors, Gaussian smearing of 0.15 eV, a shifted 4×4 mesh, and the Coulomb kernel cut off across the vacuum. The PAW files are Cu, O, C and H. Each energy is the difference of two self-consistent total energies, with and without the hole (ΔSCF). The hole is spherical and has no spin, and the rest of the core is frozen. The runs have no spin. The electron goes to the Fermi level. Our own classical correction, for a charge and its mirror image with the calculated dipole, takes out the repulsion of the hole's periodic images. Charges are Bader's, from critic2, and count the hole's own. They're only a rough guide to a shift, since a hole makes its atom's basin swell, and the border between two atoms of one element moves easily. So a species' gain of Bader electrons overstates what the hole draws from the slab, most of all where its atom is bonded to the surface. A bond here is a distance within about 0.4 Å of the sum of two covalent radii.", "scale": "The calculation gives only differences, so each functional is made to match one measured line of each element, which no shift depends on: O 1s at 539.9 eV in H2O gas (as given by Ozaki et al., 2016); C 1s at 290.84 eV in CH4 gas (as given by Wang and Chong, 2025); Cu 2p3/2 at 932.7 eV from the Fermi level in copper (as given by the X-Ray Data Booklet).", "known_errors": "Our lab check was on faces of metals, clean and with atoms or small molecules. r²SCAN missed 19 measured shifts of the substrate's own top atoms by 0.07 eV on average, or 20% of their mean size (RPBE by 0.06 eV and PBEsol by 0.06 eV), and by 0.1 at most, and had the right sign in 15 of the 15 of 0.2 eV or more. It missed 34 binding energies by 0.20 eV on average, or 0.05% (RPBE by 0.26 eV and PBEsol by 0.27 eV), and by 0.7 at most. In a change of those from one species or surface to another it missed by 0.29 eV, or 23% of the changes' mean size. That met our own marks. It had no case like this one, with such a species on this sort of substrate, so these values' errors may be larger. On the molecules by which we chose the PAW files, r²SCAN's shifts differed on average from those of all-electron PySCF, whose whole core relaxes, by 0.03 eV for O (2%; 8 molecules; 0.05 eV in the final-state part alone), 0.05 eV for C (1%; 10 molecules; 0.03 eV in the final-state part alone) and 0.09 eV for Cu (16%; 3 molecules; 0.10 eV in the final-state part alone). In tests on Al, Cu or Ru, a line moved by 0.02 eV on average and 0.07 at most with the holes twice as far apart, at the same coverage (6 holes, in PBEsol); by 0.01 eV on average and 0.02 at most with a finer k-mesh (6 holes, in PBEsol); by 0.04 eV on average and 0.14 at most with a cutoff of 600 eV and exact projectors (6 holes, in r²SCAN). At the top of a tall species the holes' distance moved one by 0.11 eV. No thicker slab of a metal was tested. No shift of a surface species from a free molecule was checked against measurements, and such a one also has the error of the face's vacuum level. The lines are for this coverage, and include the field of the species in the other cells. In three PBEsol tests outside metals, a quarter of the coverage moved a line by 0.14 to 0.37 eV, or 14 to 27% of the species' change to the vacuum level. A line also depends on its structure: bonds 0.02 Å shorter moved one molecule's Hf 4f by 0.22 eV.", "substrate": {"about": "Its own lines are of a hole in a supercell of 64 atoms of the bulk crystal, at the slab's calculated lattice. The scales' crystals have lattices of their own, so even a pure metal's line can differ a little from the one that sets its scale.", "binding_energy_eV": {"Cu 2p3/2": {"r²SCAN": 932.8, "RPBE": 932.81, "PBEsol": 932.81}}, "clean_face's_work_function_eV": {"r²SCAN": 4.85, "RPBE": 4.61, "PBEsol": 4.92}, "work_function_with_the_species_in_r²SCAN_eV": 3.92}, "lines": [{"line": "O 1s", "atom": "O1", "which_is": "O in benzaldehyde, bonded to C, and to Cu of the surface", "atoms_like_it_with_itself": 1, "bond_lengths_ang": {"C": [1.27], "surface Cu": [2.03]}, "height_over_the_clean_face's_outermost_heavy_atom_ang": 2.1, "binding_energy_eV": {"r²SCAN": 530.29, "RPBE": 530.29, "PBEsol": 530.43}, "shifts": [{"from": "free benzaldehyde's O bonded to C", "eV": {"r²SCAN": -2.26, "RPBE": -2.4, "PBEsol": -2.15}, "initial-state_part_in_r²SCAN_eV": 0.96, "final-state_part_in_r²SCAN_eV": -3.22}], "in_r²SCAN": {"bader_charge_without_and_with_the_hole_e": [-1.18, -0.76], "species'_gain_of_bader_electrons_with_the_hole": 0.84, "correction_for_the_hole's_images_already_included_eV": 0.0}}, {"line": "C 1s", "atom": "C2", "which_is": "C in benzaldehyde, bonded to 3 C, and to Cu of the surface", "atoms_like_it_with_itself": 1, "bond_lengths_ang": {"C": [1.43, 1.43, 1.44], "surface Cu": [2.17]}, "height_over_the_clean_face's_outermost_heavy_atom_ang": 2.2, "binding_energy_eV": {"r²SCAN": 284.58, "RPBE": 284.54, "PBEsol": 284.65}, "shifts": [{"from": "free benzaldehyde's C bonded to 3 C", "eV": {"r²SCAN": -1.36, "RPBE": -1.51, "PBEsol": -1.31}, "initial-state_part_in_r²SCAN_eV": 1.51, "final-state_part_in_r²SCAN_eV": -2.87}], "in_r²SCAN": {"bader_charge_without_and_with_the_hole_e": [-0.14, -1.28], "species'_gain_of_bader_electrons_with_the_hole": 0.89, "correction_for_the_hole's_images_already_included_eV": 0.0}}, {"line": "C 1s", "atom": "C3", "which_is": "C in benzaldehyde, bonded to H and 2 C, and to Cu of the surface", "atoms_like_it_with_itself": 2, "bond_lengths_ang": {"H": [1.08], "C": [1.4, 1.42], "surface Cu": [2.28]}, "height_over_the_clean_face's_outermost_heavy_atom_ang": 2.3, "binding_energy_eV": {"r²SCAN": 284.47, "RPBE": 284.43, "PBEsol": 284.5}, "shifts": [{"from": "free benzaldehyde's C bonded to H and 2 C (the mean of 2 such atoms, at 290.75 eV in r²SCAN)", "eV": {"r²SCAN": -1.42, "RPBE": -1.6, "PBEsol": -1.4}, "initial-state_part_in_r²SCAN_eV": 1.43, "final-state_part_in_r²SCAN_eV": -2.85}], "in_r²SCAN": {"bader_charge_without_and_with_the_hole_e": [-0.02, -1.29], "species'_gain_of_bader_electrons_with_the_hole": 0.86, "range_of_the_like_atoms'_initial-state_shifts_from_this_one_eV": [0.0, 0.05], "correction_for_the_hole's_images_already_included_eV": 0.0}}, {"line": "C 1s", "atom": "C4", "which_is": "C in benzaldehyde, bonded to H, O and C", "atoms_like_it_with_itself": 1, "bond_lengths_ang": {"H": [1.11], "O": [1.27], "C": [1.44]}, "height_over_the_clean_face's_outermost_heavy_atom_ang": 2.1, "binding_energy_eV": {"r²SCAN": 285.19, "RPBE": 285.14, "PBEsol": 285.26}, "shifts": [{"from": "free benzaldehyde's C bonded to H, O and C", "eV": {"r²SCAN": -2.99, "RPBE": -3.04, "PBEsol": -2.8}, "initial-state_part_in_r²SCAN_eV": 0.98, "final-state_part_in_r²SCAN_eV": -3.97}], "in_r²SCAN": {"bader_charge_without_and_with_the_hole_e": [0.79, -0.44], "species'_gain_of_bader_electrons_with_the_hole": 0.95, "correction_for_the_hole's_images_already_included_eV": 0.0}}, {"line": "C 1s", "atom": "C5", "which_is": "C in benzaldehyde, bonded to H and 2 C", "atoms_like_it_with_itself": 3, "bond_lengths_ang": {"H": [1.09], "C": [1.41, 1.43]}, "height_over_the_clean_face's_outermost_heavy_atom_ang": 2.1, "binding_energy_eV": {"r²SCAN": 284.3, "RPBE": 284.28, "PBEsol": 284.38}, "shifts": [{"from": "free benzaldehyde's C bonded to H and 2 C (the one at 290.79 eV in r²SCAN, 1.39 and 1.39 Å from its heavy neighbours)", "eV": {"r²SCAN": -1.64, "RPBE": -1.79, "PBEsol": -1.56}, "initial-state_part_in_r²SCAN_eV": 1.51, "final-state_part_in_r²SCAN_eV": -3.15}], "in_r²SCAN": {"bader_charge_without_and_with_the_hole_e": [-0.17, -1.26], "species'_gain_of_bader_electrons_with_the_hole": 0.9, "range_of_the_like_atoms'_initial-state_shifts_from_this_one_eV": [-0.1, 0.07], "correction_for_the_hole's_images_already_included_eV": 0.0}}, {"line": "Cu 2p3/2", "atom": "Cu6", "which_is": "surface Cu bonded to 9 Cu, and to C of the species", "atoms_like_it_with_itself": 3, "bond_lengths_ang": {"Cu": "2.49 to 2.66", "species C": [2.22]}, "height_over_the_clean_face's_outermost_heavy_atom_ang": 0.1, "binding_energy_eV": {"r²SCAN": 932.89, "RPBE": 932.88, "PBEsol": 932.89}, "shifts": [{"from": "the substrate's own line", "eV": {"r²SCAN": 0.09, "RPBE": 0.07, "PBEsol": 0.08}, "initial-state_part_in_r²SCAN_eV": 0.07, "final-state_part_in_r²SCAN_eV": 0.02}], "in_r²SCAN": {"bader_charge_without_and_with_the_hole_e": [0.11, 0.6], "range_of_the_like_atoms'_initial-state_shifts_from_this_one_eV": [-0.09, 0.05], "correction_for_the_hole's_images_already_included_eV": 0.0}}, {"line": "Cu 2p3/2", "atom": "Cu7", "which_is": "surface Cu bonded to 9 Cu, and to O of the species", "atoms_like_it_with_itself": 1, "bond_lengths_ang": {"Cu": "2.46 to 2.59", "species O": [2.03]}, "height_over_the_clean_face's_outermost_heavy_atom_ang": 0.1, "binding_energy_eV": {"r²SCAN": 932.52, "RPBE": 932.52, "PBEsol": 932.54}, "shifts": [{"from": "the substrate's own line", "eV": {"r²SCAN": -0.28, "RPBE": -0.29, "PBEsol": -0.27}, "initial-state_part_in_r²SCAN_eV": -0.17, "final-state_part_in_r²SCAN_eV": -0.11}], "in_r²SCAN": {"bader_charge_without_and_with_the_hole_e": [0.2, 0.69], "correction_for_the_hole's_images_already_included_eV": 0.0}}], "agreement_of_the_functionals": {"shifts_whose_sign_they_agree_on": 6, "shifts_whose_sign_they_disagree_on": 0, "other_shifts_within_0.1_eV_of_zero_in_one_or_more": 1, "their_mean_span": "0.16 eV, or 11% of the shifts' mean size"}, "clean_face's_top_atoms'_binding_energies_in_r²SCAN_eV": ["Cu bonded to 9 Cu, 0.0 Å deep: 932.48", "Cu bonded to 12 Cu, 2.0 Å deep: 932.77"], "structure": {"about": "In Å, with z along the outward normal. The atoms with lines are numbered, and the rest of the species and the slab's nearest atoms follow.", "cell_ang": [[10.07, 0.0, 0.0], [-5.035, 8.721, 0.0], [0.0, 0.0, 19.0]], "atoms": ["O1 0.00 0.00 0.00", "C2 1.01 -2.16 0.04", "C3 2.16 -4.34 0.22", "C4 1.05 -0.72 0.03", "C5 -0.24 -2.85 0.03", "Cu6 -0.30 -4.20 -2.05", "Cu7 -0.27 0.21 -2.01", "C 2.21 -2.94 0.13", "C 0.91 -5.01 0.22", "C -0.28 -4.26 0.16", "H 2.03 -0.26 0.22", "H 3.16 -2.43 0.25", "H 3.07 -4.90 0.42", "H 0.87 -6.07 0.41", "H -1.23 -4.75 0.34", "H -1.15 -2.27 0.17", "Cu 1.06 -1.98 -2.12", "Cu 2.35 -4.21 -2.05", "Cu -1.53 -2.01 -2.15", "Cu 2.32 0.18 -2.14", "Cu -1.48 2.35 -2.16", "Cu -6.48 -2.00 -2.17", "Cu -2.79 -4.19 -2.16", "Cu -1.52 -6.39 -2.17", "Cu -1.47 -3.47 -4.16", "Cu -2.77 0.18 -2.14", "Cu 1.03 2.37 -2.14", "Cu -0.22 -5.62 -4.14", "Cu 1.02 -6.37 -2.12", "Cu 1.04 -3.47 -4.08", "Cu -1.47 0.88 -4.14", "Cu 1.02 0.88 -4.13", "Cu -0.21 -1.27 -4.12", "Cu -5.24 -4.19 -2.15", "Cu -2.74 -5.65 -4.17", "Cu -0.22 3.07 -4.17"]}, "run_times": ["the ground state of a slab in VASP, in PBEsol and then RPBE and then r²SCAN (78 atoms): 1,413 s on 16 vCPUs (Intel Xeon).", "a core hole of a slab in VASP, in PBEsol and then RPBE and then r²SCAN, 7 runs (78 atoms): 1,254 to 2,320 s each on 16 vCPUs (AMD EPYC, Intel Xeon)."]}